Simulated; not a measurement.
{"formula": "La2Os2Cl", "space_group": "P6_3/mmc", "property": "electric field gradients and quadrupole couplings", "method": {"name": "r²SCAN+rVV10", "program": "dft", "known_error": "These runs use's own PAW data, which differ from the ground state's."}, "notes": ["The gradients are for atoms at rest. Vzz is the tensor's principal value of largest size. A coupling is the size of eQVzz/h, for the isotope's tabulated quadrupole moment Q (Stone, IAEA, INDC(NDS)-0833, 2021).", "Spin–orbit coupling is left out, which can move the gradients at and beside Os. In our tests it moved some heavy elements' by next to nothing, and Bi's in Bi₂Se₃ by over half.", "We haven't compared a gradient at Os with measurement, so the known error doesn't cover it."], "caution": "Some of these results are doubtful; see the notes after them.", "structure": {"cell": {"a": 4.226, "c": 16.741}, "sites": [["La", "4e", 0, 0, 0.1196], ["Os", "4f", "1/3", "2/3", 0.513], ["Cl", "2c", "1/3", "2/3", 0.25]], "relaxed_in": "r²SCAN+rVV10", "starting_structure": "a calculated one, made by putting other elements into a structure from the Materials Project or the Crystallography Open Database and relaxing it with the learned potential PET-OMat"}, "values": {"sites": {"La": {"Vzz_1e21_V_per_m2": 2.67, "asymmetry": 0.0, "isotope": "139La", "quadrupole_coupling_size_MHz": 13.3, "highest_NQR_line_MHz": 2.85}, "Os": {"Vzz_1e21_V_per_m2": 8.91, "asymmetry": 0.0, "Vzz_axis": "along c", "isotope": "189Os", "quadrupole_coupling_size_MHz": 185, "highest_NQR_line_MHz": 92.6}, "Cl": {"Vzz_1e21_V_per_m2": -0.42, "asymmetry": 0.0, "isotope": "35Cl", "quadrupole_coupling_size_MHz": 0.834, "highest_NQR_line_MHz": 0.417}}}, "ground_state": {"method": "r²SCAN+rVV10", "program": "dft", "energy_above_hull_meV_per_atom": 0, "magnetic_order": "none"}, "notes_on_the_results": {"notes": ["By Löwdin's projections in the DFT code, Os's d orbitals hold 6.93 electrons, and dxy + dx²−y² − (dxz + dyz)/2 − dz² is −0.17, with z along the axis of Vzz. These counts move charge from anions to cations, so they compare only between sites with like neighbours, and to about 0.03 electron. A positive imbalance makes Vzz more positive, but uneven p orbitals, which aren't counted, often outweigh it.", "At La and Cl, a coarser mesh of k-points may change the gradient by up to a quarter, or by 0.04 × 10²¹ V/m² where it is small."]}, "run_times": {"this_property": ["r²SCAN+rVV10 single point with electric field gradients (10 atoms, 1,805 k-points): 2.4 min on 4 vCPUs (Intel Xeon).", "r²SCAN+rVV10 single point with electric field gradients on a coarser k-mesh as a check (10 atoms, 900 k-points): 96 s on 4 vCPUs (Intel Xeon).", "r²SCAN+rVV10 single point (10 atoms, 432 k-points): 15 s on 4 vCPUs (AMD EPYC).", "Together these used 17 vCPU-minutes."]}}